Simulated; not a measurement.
{"title": "Ligand's swap with surface hydrogen, on Si(100)-(2×1), with one H on each dimer atom: BCl₃ swaps Cl for the hydrogen of Si–H", "sort": "ligand's swap with surface hydrogen", "process": "Steps of this sort occur in area-selective deposition. These molecules and this surface are one of many combinations that were calculated for comparison, and need not be a working process.", "equation": "Si–H* + BCl₃ → Si–Cl* + BHCl₂", "notation": "A star marks what is bound to the surface.", "surface": "Si(100)-(2×1), with one H on each dimer atom", "molecules": ["BCl₃, boron trichloride"], "series": [{"series": "on several surfaces: BCl₃ swaps Cl for the hydrogen of X–H", "what_changes": "the surface", "here": "Si(100)-(2×1), with one H on each dimer atom"}, {"series": "on Si(100)-(2×1), with one H on each dimer atom: MCl₃ swaps Cl for the hydrogen of Si–H", "what_changes": "the central atom M", "here": "B"}], "method": {"slab": "The slab was cut from the bulk crystal, with 7 atomic layers and an H-capped back. The lowest 2 layers and their H are held. The cell has r²SCAN+rVV10's own lattice constants. This is the flat monohydride, whereas a wafer that was last cleaned in HF is rougher and richer in H. For this record DFT relaxed all but the 32 held atoms of the slab's 80 (Si₅₆H₂₄), in a periodic cell of 10.87 by 10.87 Å at 90° (1.18 nm²) that is 27.5 Å high. Any DFT that went into making the slab beforehand, as for its lattice constants, was done in our DFT code, another plane-wave PAW code.", "dft": "Plane-wave PAW DFT in VASP 6.6.1, with a cutoff of 500 eV, a 2×2 mesh of k-points shifted from Γ by 0.5 and 0.5 of a step, Gaussian smearing of 0.01 eV and a dipole correction. Each gas is one molecule in a box, at the same cutoff. The PAW datasets are VASP's B_GW, Cl_h, H_GW and Si, whose projectors are applied in real space on slabs. Structures were converged on r²SCAN+rVV10's own forces, to 0.03 eV/Å unless a doubt says otherwise, by our optimiser, in which a learned potential only chooses the next point. Each energy is then a single point from a fresh start, with its total moment held at a whole number. Where a closed shell on a slab had orbitals that polarise easily, or a narrow gap, a start with opposed moments was tried too, and a triplet if that won, if the gap was narrow or, in r²SCAN+rVV10, if one atom had filled and empty levels close together. A molecule with a small gap was tried at other total moments. Other methods began from r²SCAN+rVV10's moments, and on a slab kept an open shell's total. The lowest state is given, and that search can miss a lower one. The values in HSE06-D3(BJ), rev-vdW-DF2 and RPBE are such single points on r²SCAN+rVV10's structures, and not those methods' own minima or saddles. RPBE has no dispersion term, so can put a state that dispersion binds, as it does a large adsorbed molecule, far too high. Short launches in RPBE start each run, seed its spins, and print the charges of r²SCAN+rVV10's orbitals, which they then hold still. Their energies and forces, of which VASP can warn, aren't used.", "search": "Paths were searched with the potential PET-MAD (PET-MAD-S 1.6, learned from r²SCAN without spin), with D3(BJ) added. From 2 choices of reacting atoms it relaxed 217 poses with the bonds half made, tried to climb from 29 of them to saddles, and drove the bonds from 20 other starts, and found 49 paths, repeats included. A second learned potential made 139 further searches for saddles and relaxed 200 poses of the adsorbed gas. 6 of the lowest paths were then tried in DFT. The record gives one that runs downhill from the gas if there is one, and otherwise the lowest, preferring those without side reactions. Each saddle has a negative curvature in DFT, and was followed down on both sides. A lower path, or another reaction altogether, may exist. Any barrier between the gas and the path's start wasn't searched for in DFT.", "clusters": "A value “on a cluster” is the slab's in HSE06-D3(BJ), plus the named method's less HSE06-D3(BJ)'s on H10BCl3Si4, which is cut from each structure around the reacting atoms, with H on its 8 cut bonds. A gas is its own cluster. Those runs are PySCF's, all-electron and scalar-relativistic (X2C), with density fitting and no counterpoise correction. The functionals are in x2c-TZVPPall with added diffuse functions, and the VV10 and rVV10 terms are evaluated on densities that were converged without them. CCSD(T) is on restricted Hartree–Fock orbitals in x2c-TZVPPall, with a frozen core, and without the empty natural orbitals that MP2 and HSE06 hardly fill. MP2 adds those orbitals and the step to x2c-QZVPPall with diffuse functions, without extrapolating. Whatever the cluster leaves out, such as most of a molecule's binding by dispersion, stays the hybrid's. As a test of the cut, the change from r²SCAN+rVV10 to HSE06-D3(BJ) in the barrier differs by 0.05 eV between cluster and slab, or 7% of that value. In six other cases, ωB97M-V's values on a cluster lay a mean 0.07 eV (6%) from its values on the whole slab in our DFT code, mostly binding more, and 0.19 eV (25%) for one adsorption.", "zero_point_terms": "They are harmonic, from the vibrations of 10 atoms at and around the reacting bonds, with all the others held. Each is for r²SCAN+rVV10's own states, and needn't suit a method whose value is between others. DFT's are from central differences of 0.03 Å, which soften the turning of an X–H, so that a free H₂'s or HF's reads up to about 200i cm⁻¹. "}, "known_errors": ["This sort of step hasn't been checked against measurements. Where 17 of our saddles' energies from the gas were set against experiments, mostly for small molecules on silicon and metals, r²SCAN+rVV10 was off by 0.38 eV on average (70% of their mean size), and too low in 16. On the same structures the error was 0.30 eV (55%) in rev-vdW-DF2, 0.28 eV (51%) in RPBE. These checks, and any counts of repeated searches, are from calculations in our DFT code, another code. On our DFT code's structures for 81 cases, VASP's barriers and energies differed from that code's by a mean 0.016 eV in r²SCAN+rVV10 (1.4% of their mean size), by 0.009 eV or less in HSE06-D3(BJ) and RPBE (under 1%), and by 0.031 eV in rev-vdW-DF2 (3%). In the 38 quickest of 64 cases that were repeated whole, r²SCAN+rVV10's values differed by a median 0.013 eV (1%). But three of those searches ended with another path or site, and had values up to fourfold, or 1.5 eV, apart.", "In 97 random steps of this kind, searched with one potential, a second search with twice the tries found a path more than 0.1 eV lower, or one with no barrier, in 16, where barriers averaged 0.9 eV. Three slower ones hadn't ended, and neither search can find a mechanism that wasn't among its routes.", "In our DFT code, a finer k-mesh moved barriers and reaction energies by under 0.01 eV on average (under 1%), and by 0.17 eV at most.", "Energies are electronic ones, extrapolated to no smearing, with no zero-point, thermal or entropy terms and no spin–orbit coupling. They hold for this slab and coverage, and the slab's size wasn't varied for this case."], "reacting_bonds": {"site_and_mechanism": "at a SiH bonded to three Si", "bonds_to_form": ["Si55–Cl83", "B81–H79"], "bonds_to_break": ["Si55–H79"], "bonds_free_to_break_or_stay": ["B81–Cl83"]}, "outcome": "One saddle was found on the path.", "values": [{"quantity": "barrier", "definition": "The energy of the saddle less that of the path's start.", "eV": {"r²SCAN+rVV10": 0.64, "CCSD(T) on a cluster": 0.74, "HSE06-D3(BJ)": 0.57, "rev-vdW-DF2": 0.53, "RPBE": 0.99, "ωB97M-V on a cluster": 0.68}, "agreement": "The slab's 3 methods with dispersion span 0.11 eV, or 17% of r²SCAN+rVV10's value.", "zero_point_term_to_add_eV": {"r²SCAN+rVV10": 0.03}}, {"quantity": "saddle's energy from the gas", "definition": "The energy of the saddle less that of the reactants apart. It's negative where the saddle lies below the gas's level.", "eV": {"r²SCAN+rVV10": 0.37, "CCSD(T) on a cluster": 0.41, "HSE06-D3(BJ)": 0.21, "rev-vdW-DF2": 0.24, "RPBE": 1.2, "ωB97M-V on a cluster": 0.33}, "agreement": "The slab's 3 methods with dispersion agree on the sign, and span 0.16 eV, or 43% of r²SCAN+rVV10's value. RPBE, without dispersion, has the same sign as r²SCAN+rVV10.", "zero_point_term_to_add_eV": {"r²SCAN+rVV10": 0.04}}, {"quantity": "reverse barrier", "definition": "The energy of the saddle less that of the path's end.", "eV": {"r²SCAN+rVV10": 0.69, "CCSD(T) on a cluster": 0.81, "HSE06-D3(BJ)": 0.65, "rev-vdW-DF2": 0.58, "RPBE": 0.69, "ωB97M-V on a cluster": 0.78}, "agreement": "The slab's 3 methods with dispersion span 0.11 eV, or 16% of r²SCAN+rVV10's value.", "zero_point_term_to_add_eV": {"r²SCAN+rVV10": -0.02}}, {"quantity": "largest rise", "definition": "Each method's own largest rise from one state to a later one, between the reactants and the products, among the states that it calculated. In r²SCAN+rVV10 it's from the path's start to the saddle.", "eV": {"r²SCAN+rVV10": 0.64, "CCSD(T) on a cluster": 0.74, "HSE06-D3(BJ)": 0.57, "rev-vdW-DF2": 0.53, "RPBE": 1.2, "ωB97M-V on a cluster": 0.68}, "agreement": "The slab's 3 methods with dispersion span 0.11 eV, or 17% of r²SCAN+rVV10's value.", "zero_point_term_to_add_eV": {"r²SCAN+rVV10": 0.03}}, {"quantity": "adsorption energy", "definition": "The energy of the path's start less that of the reactants apart. It's negative where the gas binds, before it reacts. Only places near the reacting sites were searched.", "eV": {"r²SCAN+rVV10": -0.27, "CCSD(T) on a cluster": -0.33, "HSE06-D3(BJ)": -0.37, "rev-vdW-DF2": -0.29, "RPBE": 0.21, "ωB97M-V on a cluster": -0.34}, "agreement": "The slab's 3 methods with dispersion agree on the sign, and span 0.10 eV, or 37% of r²SCAN+rVV10's value. RPBE, without dispersion, has the opposite sign to r²SCAN+rVV10.", "zero_point_term_to_add_eV": {"r²SCAN+rVV10": 0.01}}, {"quantity": "reaction energy", "definition": "The energy of the products apart less that of the reactants apart. It's negative where the step releases energy. The surface after was relaxed from this path's end, and may not be in its lowest form.", "eV": {"r²SCAN+rVV10": -0.22, "CCSD(T) on a cluster": -0.26, "HSE06-D3(BJ)": -0.26, "rev-vdW-DF2": -0.23, "RPBE": -0.14, "ωB97M-V on a cluster": -0.28}, "agreement": "The slab's 3 methods with dispersion agree on the sign, and span 0.04 eV, or 18% of r²SCAN+rVV10's value. RPBE, without dispersion, has the same sign as r²SCAN+rVV10.", "zero_point_term_to_add_eV": {"r²SCAN+rVV10": 0.03}}, {"quantity": "reaction energy before anything leaves", "definition": "The energy of the path's end less that of the reactants apart.", "eV": {"r²SCAN+rVV10": -0.31, "CCSD(T) on a cluster": -0.4, "HSE06-D3(BJ)": -0.44, "rev-vdW-DF2": -0.34, "RPBE": 0.51, "ωB97M-V on a cluster": -0.45}, "agreement": "The slab's 3 methods with dispersion agree on the sign, and span 0.13 eV, or 42% of r²SCAN+rVV10's value. RPBE, without dispersion, has the opposite sign to r²SCAN+rVV10.", "zero_point_term_to_add_eV": {"r²SCAN+rVV10": 0.06}}, {"quantity": "desorption energy of what leaves", "definition": "The energy of the products apart less that of the path's end. It includes the surface's relaxation afterwards, and no barrier to it was searched for.", "eV": {"r²SCAN+rVV10": 0.1, "CCSD(T) on a cluster": 0.14, "HSE06-D3(BJ)": 0.18, "rev-vdW-DF2": 0.11, "RPBE": -0.64, "ωB97M-V on a cluster": 0.17}, "agreement": "The slab's 3 methods with dispersion agree on the sign, and span 0.08 eV. RPBE, without dispersion, has the opposite sign to r²SCAN+rVV10.", "zero_point_term_to_add_eV": {"r²SCAN+rVV10": -0.03}}], "rate_constants": {"about": "log₁₀ of rates in s⁻¹ over one saddle at one site, by harmonic transition-state theory. Each takes its method's energies, and r²SCAN+rVV10's quantum vibrations of the atoms that the zero-point terms cover, with those under 50 cm⁻¹ raised to that. The spread is that of the methods with dispersion. It isn't the whole error, since tunnelling, other paths, anharmonic motion and the other atoms' entropy are left out. None is given where a barrier is too low for the theory, or from a molecule that the method binds by under 3kT. They haven't been checked against measurements, and aren't rates of growth or etching.", "tables": [{"of": "From the gas over the saddle. It's for a free site and an ideal gas at 1 Torr, and holds while adsorbed molecules mostly desorb again. None is given where they would mostly fill the site.", "rates": [{"celsius": 100, "log10_per_second": {"r²SCAN+rVV10": -4.9, "CCSD(T) on a cluster": -5.4, "HSE06-D3(BJ)": -2.7, "rev-vdW-DF2": -3.1, "RPBE": -16.0, "ωB97M-V on a cluster": -4.4}, "spread_in_decades": 2.7}, {"celsius": 200, "log10_per_second": {"r²SCAN+rVV10": -3.6, "CCSD(T) on a cluster": -4.0, "HSE06-D3(BJ)": -1.8, "rev-vdW-DF2": -2.2, "RPBE": -12.4, "ωB97M-V on a cluster": -3.2}, "spread_in_decades": 2.2}, {"celsius": 300, "log10_per_second": {"r²SCAN+rVV10": -2.7, "CCSD(T) on a cluster": -3.0, "HSE06-D3(BJ)": -1.2, "rev-vdW-DF2": -1.6, "RPBE": -10.0, "ωB97M-V on a cluster": -2.4}, "spread_in_decades": 1.8}, {"celsius": 400, "log10_per_second": {"r²SCAN+rVV10": -2.1, "CCSD(T) on a cluster": -2.3, "HSE06-D3(BJ)": -0.8, "rev-vdW-DF2": -1.1, "RPBE": -8.2, "ωB97M-V on a cluster": -1.8}, "spread_in_decades": 1.5}]}, {"of": "From the path's start over the saddle. The molecule can desorb instead, so this doesn't rank gases by how readily they react.", "rates": [{"celsius": 100, "log10_per_second": {"r²SCAN+rVV10": 2.7, "CCSD(T) on a cluster": 1.4, "HSE06-D3(BJ)": 3.6, "rev-vdW-DF2": 4.2, "RPBE": null, "ωB97M-V on a cluster": 2.2}, "spread_in_decades": 2.8}, {"celsius": 200, "log10_per_second": {"r²SCAN+rVV10": 4.6, "CCSD(T) on a cluster": 3.5, "HSE06-D3(BJ)": 5.3, "rev-vdW-DF2": 5.7, "RPBE": null, "ωB97M-V on a cluster": 4.2}, "spread_in_decades": 2.2}, {"celsius": 300, "log10_per_second": {"r²SCAN+rVV10": 5.8, "CCSD(T) on a cluster": 4.9, "HSE06-D3(BJ)": 6.4, "rev-vdW-DF2": 6.8, "RPBE": null, "ωB97M-V on a cluster": 5.5}, "spread_in_decades": 1.9}, {"celsius": 400, "log10_per_second": {"r²SCAN+rVV10": 6.7, "CCSD(T) on a cluster": 5.9, "HSE06-D3(BJ)": 7.2, "rev-vdW-DF2": 7.5, "RPBE": null, "ωB97M-V on a cluster": 6.4}, "spread_in_decades": 1.6}]}, {"of": "Backwards from the path's end over the saddle. The molecule can desorb instead, so this doesn't rank gases by how readily they react.", "rates": [{"celsius": 100, "log10_per_second": {"r²SCAN+rVV10": null, "CCSD(T) on a cluster": 1.2, "HSE06-D3(BJ)": 3.3, "rev-vdW-DF2": null, "RPBE": null, "ωB97M-V on a cluster": 1.6}}, {"celsius": 200, "log10_per_second": {"r²SCAN+rVV10": null, "CCSD(T) on a cluster": null, "HSE06-D3(BJ)": 5.1, "rev-vdW-DF2": null, "RPBE": null, "ωB97M-V on a cluster": 3.7}}, {"celsius": 300, "log10_per_second": {"r²SCAN+rVV10": null, "CCSD(T) on a cluster": null, "HSE06-D3(BJ)": 6.3, "rev-vdW-DF2": null, "RPBE": null, "ωB97M-V on a cluster": null}}]}]}, "notes": ["A separate search over sites and conformers found no product of this equation alone that lies more than 0.05 eV below this path's.", "HSE06-D3(BJ)'s exact exchange is on VASP's coarser grid (PRECFOCK = Fast). "], "states": {"about": "All of these are r²SCAN+rVV10's, unless a key names another method. An atom's number is its place in the cell, and a bonded neighbour is any atom within about 1.3 times the sum of the covalent radii, which at a saddle can be a mere contact. Energies count from the surface before the step, with any arriving gas far away. An imaginary wavenumber is from DFT's curvature along a direction that the optimiser's model gave, so its size is roughly a lower limit. Stiff vibrations are the harmonic ones above 1300 cm⁻¹, of the atoms around the reacting bonds alone. A slab's gap and edges are those of the whole thin slab at its k-points, surface states and underside included, so they aren't the material's own. Those points omit Γ, so they can overstate even the slab's gap, and serve only to compare states. Where a molecule has no bound empty level, its LUMO is a state of its box. The dipole is the whole cell's, and is positive where its positive end is on top. Bader's charges are left out where their basins were doubtful, and on a slab with covalent bonds between like atoms, where their signs can mislead. Hirshfeld's are on another scale, and are usually several times smaller. ", "in_order": [{"state": "the surface before the step", "is": "a minimum", "lengths_Å": {"Si55–H79": 1.49}, "stiff_vibrations_per_cm": [2153, 2159], "bonded_neighbours_Å": {"Si55": "H79 1.49, Si47 2.35, Si42 2.36, Si54 2.41", "H79": "Si55 1.49"}, "hirshfeld_charges_e": {"Si55": 0.07, "H79": -0.07}, "gap_eV": {"r²SCAN+rVV10": 1.69, "HSE06-D3(BJ)": 2.12}, "band_edges_from_the_vacuum_eV": {"r²SCAN+rVV10": {"highest_filled": -5.25, "lowest_empty": -3.56}, "HSE06-D3(BJ)": {"highest_filled": -5.5, "lowest_empty": -3.38}}, "dipole_e_Å": 0.04}, {"state": "the arriving gas", "is": "a molecule of BCl₃", "lengths_Å": {"B81–Cl83": 1.74}, "bonded_neighbours_Å": {"B81": "Cl82 1.74, Cl83 1.74, Cl84 1.74", "Cl83": "B81 1.74"}, "hirshfeld_charges_e": {"B81": 0.16, "Cl83": -0.05}, "homo_lumo_gap_eV": {"r²SCAN+rVV10": 5.67, "HSE06-D3(BJ)": 6.54}}, {"state": "the path's start", "is": "a minimum", "energy_eV": -0.27, "lengths_Å": {"Si55–Cl83": 4.49, "B81–H79": 2.47, "Si55–H79": 1.49, "B81–Cl83": 1.74}, "stiff_vibrations_per_cm": [2152, 2186], "bonded_neighbours_Å": {"Si55": "H79 1.49, Si47 2.35, Si42 2.35, Si54 2.40", "H79": "Si55 1.49", "B81": "Cl83 1.74, Cl82 1.74, Cl84 1.74", "Cl83": "B81 1.74"}, "hirshfeld_charges_e": {"Si55": 0.06, "H79": -0.09, "B81": 0.16, "Cl83": -0.04}, "gap_eV": {"r²SCAN+rVV10": 1.69, "HSE06-D3(BJ)": 2.12}, "dipole_e_Å": 0.03}, {"state": "the saddle", "is": "a saddle", "energy_eV": 0.37, "lengths_Å": {"Si55–Cl83": 2.67, "B81–H79": 1.28, "Si55–H79": 1.73, "B81–Cl83": 1.89}, "angles_deg": {"H79–Si55–Cl83": 65, "B81–Cl83–Si55": 69, "Si55–H79–B81": 123, "Cl83–B81–H79": 103}, "stiff_vibrations_per_cm": [1995, 2182], "bonded_neighbours_Å": {"Si55": "H79 1.73, Si42 2.34, Si47 2.35, Si54 2.44, Cl83 2.67", "H79": "B81 1.28, Si55 1.73", "B81": "H79 1.28, Cl82 1.80, Cl84 1.80, Cl83 1.89", "Cl83": "B81 1.89, Si55 2.67"}, "hirshfeld_charges_e": {"Si55": 0.14, "H79": -0.07, "B81": 0.07, "Cl83": -0.04}, "gap_eV": {"r²SCAN+rVV10": 1.56, "HSE06-D3(BJ)": 2.0}, "dipole_e_Å": -0.35}, {"state": "the path's end", "is": "a minimum", "energy_eV": -0.31, "lengths_Å": {"Si55–Cl83": 2.1, "B81–H79": 1.19, "Si55–H79": 2.98, "B81–Cl83": 2.7}, "stiff_vibrations_per_cm": [2168, 2624], "bonded_neighbours_Å": {"Si55": "Cl83 2.10, Si47 2.36, Si42 2.37, Si54 2.39", "H79": "B81 1.19", "B81": "H79 1.19, Cl82 1.75, Cl84 1.75", "Cl83": "Si55 2.10"}, "hirshfeld_charges_e": {"Si55": 0.11, "H79": -0.08, "B81": 0.1, "Cl83": -0.06}, "gap_eV": {"r²SCAN+rVV10": 1.67, "HSE06-D3(BJ)": 2.1}, "dipole_e_Å": -0.24}, {"state": "the surface after the step", "is": "a minimum", "lengths_Å": {"Si55–Cl83": 2.08}, "stiff_vibrations_per_cm": [2164], "bonded_neighbours_Å": {"Si55": "Cl83 2.08, Si47 2.35, Si42 2.35, Si54 2.41", "Cl83": "Si55 2.08"}, "hirshfeld_charges_e": {"Si55": 0.1, "Cl83": -0.12}, "gap_eV": {"r²SCAN+rVV10": 1.67, "HSE06-D3(BJ)": 2.1}, "band_edges_from_the_vacuum_eV": {"r²SCAN+rVV10": {"highest_filled": -5.46, "lowest_empty": -3.78}, "HSE06-D3(BJ)": {"highest_filled": -5.72, "lowest_empty": -3.61}}, "dipole_e_Å": -0.09}, {"state": "the leaving gas", "is": "a molecule of BHCl₂", "lengths_Å": {"B81–H79": 1.18}, "stiff_vibrations_per_cm": [2681], "bonded_neighbours_Å": {"H79": "B81 1.18", "B81": "H79 1.18, Cl82 1.74, Cl84 1.74"}, "hirshfeld_charges_e": {"H79": -0.05, "B81": 0.15}, "homo_lumo_gap_eV": {"r²SCAN+rVV10": 5.81, "HSE06-D3(BJ)": 6.68}}]}, "structures": {"about": "Positions in Å of the reacting groups and the atoms that hold them, with the vacuum along +z. The slab is periodic in its plane, so two bonded atoms may be printed a cell apart. The minima and saddles are r²SCAN+rVV10's.", "the path's start": "Si42 6.87 9.43 13.72; Si47 9.60 12.16 13.72; Si54 10.38 8.65 14.93; Si55 8.68 10.35 14.91; H79 8.33 10.70 16.32; B81 7.28 11.74 18.30; Cl82 7.85 13.31 17.79; Cl83 8.25 10.77 19.36; Cl84 5.72 11.17 17.78", "the saddle": "Si42 6.84 9.41 13.70; Si47 9.61 12.18 13.70; Si54 10.39 8.64 14.92; Si55 8.67 10.36 14.82; H79 7.58 11.45 15.61; B81 7.46 11.52 16.88; Cl82 7.96 13.20 17.31; Cl83 8.69 10.23 17.49; Cl84 5.75 11.05 17.22", "the path's end": "Si42 6.87 9.43 13.76; Si47 9.59 12.15 13.75; Si54 10.45 8.57 14.87; Si55 8.76 10.26 14.91; H79 6.81 12.31 15.83; B81 6.64 12.39 17.01; Cl82 7.51 13.61 17.92; Cl83 8.56 10.50 16.99; Cl84 5.39 11.43 17.77"}, "run_times": ["search for the step's paths with the learned potential PET-MAD and D3(BJ) (84 atoms): 1,508 s on 16 vCPUs (AMD EPYC).", "first guesses at the step's saddles with the learned potential PET-MAD and D3(BJ) (84 atoms): 297 s on 16 vCPUs (AMD EPYC).", "searches for saddles and their ends with a learned potential, and not DFT, 3 runs (84 atoms): 10 to 81 s each on one shared H100.", "relaxations with a learned potential, and not DFT, 2 runs (80 to 84 atoms): 4 to 15 s each on one shared H100.", "checks of the proposed structures with the learned potential PET-MAD and D3(BJ), 2 runs (84 atoms): 27 to 134 s each on 8 vCPUs (AMD EPYC, Intel Xeon).", "search for the lowest product with the learned potential PET-MAD and D3(BJ) (84 atoms): 154 s on 16 vCPUs (AMD EPYC).", "single points of a molecule or a capped cluster in HSE06-D3(BJ), ωB97M-V, r²SCAN+rVV10, in a triple-zeta basis, in PySCF, 7 runs (4 to 18 atoms): 23 to 182 s each on 8 vCPUs (AMD EPYC, Intel Xeon).", "CCSD(T) of a molecule or a capped cluster in a triple-zeta basis, with MP2 in a quadruple-zeta one, in PySCF, 4 runs (4 to 14 atoms): 17 to 110 s each on 8 vCPUs (AMD EPYC, Intel Xeon).", "CCSD(T) of a molecule or a capped cluster in a triple-zeta basis, with MP2 in a quadruple-zeta one, in PySCF, 3 runs (18 atoms): 436 to 746 s each on 16 vCPUs (AMD EPYC, Intel Xeon)."]}